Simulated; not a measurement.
{"formula": "Y3ScGa2", "space_group": "Ibam", "property": "orbital make-up of the electronic states", "method": {"name": "r²SCAN, with Löwdin's projections of the states", "program": "our DFT code", "known_error": "In our tests on 61 crystals, our DFT code and VASP agreed within 0.05 eV on a centre and 1 point on a share nine times in ten, but another choice of orbitals often changes a share by 10 to 60% of itself, and typically moves a centre by 0.1 eV, or by 0.3 for an early metal's d and 0.7 for a metal's p."}, "notes": ["Our DFT code projects the states on free atoms' orbitals, made orthogonal by Löwdin's method, and our own script averages over energy, so counts and shares are approximate.", "A shell's centre is the mean energy of the middle 80% of its filled states, over all its element's atoms, and its marks are the means around their 10% and 90% points. Its count includes its share of the bonds, so a formally empty shell has one too.", "Energies are from the Fermi level, and states are counted down to −17 eV. A shell may have gaps between its marks, so its centre is a mean and needn't be a level. Weight in a distant band can pull a mark far out, and the centre too.", "Densities of states are of both spins, and are converged to about 5%, except beside narrow peaks and in dips. Those at the Fermi level are averaged over about 0.1 eV, so beside a steep edge they take in its tail.", "The rest of the states lies in shells that aren't named, such as most elements' outer s, or in no orbital, as between the atoms. Most metals' empty p shells aren't projected on, so their neighbours' counts and shares take in part of that weight.", "The d shells of Y and Sc are wide enough to take in part of the neighbours' states, so their weight in the filled states and at the Fermi level can be too high.", "The remaining notes are on the crystal's structure and ground state.", "r²SCAN can give a metal moments that are too large, or that the real one lacks, and can choose the wrong order."], "values": {"filled_shells": {"Y 4d": {"electrons_per_atom": 2.0, "centre_eV": -1.44, "lower_mark_eV": -4.8, "upper_mark_eV": -0.3}, "Sc 3d": {"electrons_per_atom": 1.8, "centre_eV": -1.21, "lower_mark_eV": -3.8, "upper_mark_eV": -0.3}, "Ga 4s": {"electrons_per_atom": 1.2, "centre_eV": -6.15, "lower_mark_eV": -6.8, "upper_mark_eV": -4.6}, "Ga 4p": {"electrons_per_atom": 2.7, "centre_eV": -1.47, "lower_mark_eV": -2.9, "upper_mark_eV": -0.5}}, "states_at_the_fermi_level_per_eV_per_atom": 0.51, "mean_states_per_eV_per_atom_in_ranges_from_the_fermi_level": {"−1.5 to 0 eV": 0.96, "−0.3 to 0 eV": 0.51, "0 to 0.3 eV": 0.51, "0 to 1.5 eV": 0.9}, "shares_at_the_fermi_level_percent": {"Y 4d": 60, "Ga 4p": 19, "Sc 3d": 15, "the rest": 6}, "states_at_the_fermi_level_per_eV_per_atom_of_its_element": {"Y 4d": 0.61, "Sc 3d": 0.47, "Ga 4s": 0.007, "Ga 4p": 0.28}}, "structure": {"cell": {"a": 6.253, "b": 15.656, "c": 6.23}, "sites": [["Y", "4a", 0, 0, 0.25], ["Y", "8j", 0.2414, 0.3193, 0], ["Sc", "4b", 0.5, 0, 0.25], ["Ga", "8j", 0.2404, 0.6279, 0]], "relaxed_in": "r²SCAN", "starting_structure": "a calculated one from the Alexandria database"}, "ground_state": {"method": "r²SCAN", "program": "our DFT code", "energy_above_hull_meV_per_atom": 64, "magnetic_order": "ferromagnetic"}, "notes_on_the_results": {"notes": ["Within 1.5 eV of the Fermi level the density of states, per eV and atom and averaged over about 0.1 eV, is highest (1.46) at −0.80 eV. It stays above half of that from −1.38 to −0.43 eV. Within 1.5 eV of the Fermi level it is lowest (0.47) at −0.10 eV."]}, "run_times": {"this_property": ["Our DFT code, r²SCAN single point with density of states, 2 runs (12 atoms, 6×6×6 k-mesh, 12×12×12 k-mesh for the density of states, spin-polarised): 1.7 to 1.8 min each on 16 vCPUs (AMD EPYC)."]}}